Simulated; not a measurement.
{"formula": "MnIn2TeO8", "space_group": "Cmmm", "property": "magnetic ordering temperature, exchange couplings and magnons", "method": {"name": "r²SCAN+U (U = 1.7 eV on Mn) fit to collinear orders' energies, with a classical Monte Carlo", "program": "The DFT code and UppASD 6.0.2", "known_error": "On oxides and fluorides with a U it was mostly too low, and came within a quarter of the measured ordering temperature for 7 of 9 in our first test but only 1 of 11 in a second, where it gave 0.1 to 2 times the measured one, and it was far too high for a ferromagnetic iodide."}, "notes": ["These values belong to the calculated collinear order, which may well not be the real one, and another order would have others.", "The couplings are from the energies of collinear orders, with the relaxed crystal held. 10 runs were made, in cells of up to 24 atoms. The k-meshes have 32 to 36 points.", "They are fitted to E = −Σ J e·e over pairs of unit vectors, so a positive J favours parallel spins. There are 5 couplings, out to 9.0 Å, which take in those of longer bonds. The fit has no separate term for one bond within that reach, at 6.91 Å, so its coupling is either missing or taken in by others. They have as many terms as there are energies, so nothing tests the fit.", "The model leaves out anisotropy, which can hold a collinear order against a small gain.", "The Curie–Weiss temperature is much rougher than an ordering temperature, and can have the wrong sign where couplings compete.", "A coupling's neighbours are the number of such pairs that an atom of its first site has, on average.", "With the same couplings, quantum spins S would have mean-field and Curie–Weiss temperatures (S + 1)/S times as large as these classical ones.", "With a U the couplings and magnons may still be too strong. Classical spins order too low, which can hide that in the temperature.", "The values leave out spin–orbit coupling.", "The remaining notes are on the crystal's structure and ground state.", "In our tests on oxides, the gap in r²SCAN with a U missed measured ones by 0.5 eV on average, and was about as often too wide as too narrow.", "r²SCAN+U can choose the wrong magnetic order, or give one to a crystal that really has none."], "caution": "Some of these results are doubtful; see the notes after them.", "structure": {"cell": {"a": 6.568, "b": 6.913, "c": 6.203}, "sites": [["Mn", "2a", 0, 0, 0], ["In", "4l", 0, 0.5, 0.2424], ["Te", "2d", 0, 0, 0.5], ["O", "4g", 0.2819, 0, 0], ["O", "4h", 0.2901, 0, 0.5], ["O", "8n", 0, 0.1774, 0.2545]], "relaxed_in": "r²SCAN+U (U = 1.7 eV on Mn)", "starting_structure": "a guess, made by putting other elements into a known structure and scaling its cell"}, "values": {"neel_temperature_K": 5.5, "mean_field_temperature_K": 15, "curie_weiss_temperature_K": -8.2, "model_keeps_the_order": false, "magnon_bandwidth_meV": null, "mean_spins_with_what_they_induce_μB": {"Mn": 3.0}, "chief_couplings": [{"pair": "Mn–Mn", "distance_Å": 4.77, "neighbours": 4, "spins": "half opposed", "J_meV": 0.25}, {"pair": "Mn–Mn", "distance_Å": 6.2, "neighbours": 2, "spins": "opposed", "J_meV": -0.27}, {"pair": "Mn–Mn", "distance_Å": 6.57, "neighbours": 2, "spins": "opposed", "J_meV": -1.56}, {"pair": "Mn–Mn", "distance_Å": 7.82, "neighbours": 8, "spins": "half opposed", "J_meV": 0.04}, {"pair": "Mn–Mn", "distance_Å": 9.03, "neighbours": 4, "spins": "parallel", "J_meV": 0.06}]}, "ground_state": {"method": "r²SCAN+U", "program": "dft", "energy_above_hull_meV_per_atom": 94, "magnetic_order": "antiferromagnetic"}, "notes_on_the_results": {"notes": ["All of one atom's couplings add up to: Mn +3.91 meV. In such a sum each counts as positive where it favours this order. In the model, parallel spins lie 3.0 meV per spin above this order, with the structure held.", "Cooled in UppASD, the model ends in a spiral or canted state, 0.01 meV per spin below this order. That gain is 0.3% of the cooled state's energy. In that state the Mn–Mn pairs at 4.77 Å that are opposed in this order have a mean cosine of −0.17, and the Mn–Mn pairs at 4.77 Å that are parallel in this order have a mean cosine of +0.31.", "In a classical Monte Carlo (UppASD) the cooled state orders at 5.5 K, against 15 K in mean field. That state isn't the collinear order that was calculated, but is nearly level with it and has no net moment either, so its temperatures are taken for the crystal's. In one direction its order has next to no stiffness, since its layers or chains are hardly coupled or since couplings cancel, and a lone layer or chain of such spins never quite orders. So the Monte Carlo's figure is only an estimate: the temperature at which the order spreads across the finite sample that was simulated, or across one of its layers. Whether and where the real crystal orders would depend on its anisotropy and on quantum fluctuations, which are left out."]}, "run_times": {"this_property": ["r²SCAN+U single point, 10 runs (24 atoms, spin-polarised): from 13 s (36 k-points) to 21 s (32 k-points) on 4 vCPUs (AMD EPYC), summing to 3.0 min.", "UppASD, classical Heisenberg Monte Carlo temperature scan with the model's ground state and spin waves (2 spins and 20 couplings per cell, supercells of some thousands of spins): 2.0 min on 16 vCPUs (AMD EPYC).", "Together these used 44 vCPU-minutes."]}}